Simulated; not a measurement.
{"material": "amorphous Ge₃₇Ga₁₄Te₄₉", "family": "infrared chalcogenide glasses", "design": {"base": "Te", "second": "Ge", "second_percent": 37, "third": "Ga", "third_percent": 14, "fourth": null, "fourth_percent": 0}, "nominal_atomic_percent": {"Ga": 14.0, "Ge": 37.0, "Te": 49.0}, "method": "One cell of this glass, which learned potentials quenched from the melt and DFT then relaxed. One cell's values scatter about the glass's. The melts were cooled under a load, which was chosen to bring six trial glasses near their measured densities. So fast a quench leaves more disorder than a real glass has, and the composition may really crystallise or unmix. VASP then calculated the cells in r²SCAN+rVV10 at one k-point, without spin. A cell counts as relaxed if no force is over 0.15 eV/Å. A learned potential proposes how the ions follow a strain or a field, and directions in which it slides are pinned. That can leave one cell's modulus a fifth too high. The moduli are Voigt's averages, an upper bound. Neighbours are counted within 0.4 Å of the sum of their covalent radii but not across four-membered rings, and their means are over the atoms. The mean bond length averages each kind of bond's median. The formation energy is from the elements' crystals and molecules, whose runs had their own cutoff and k-meshes, with no correction. The electrons' responses are plain r²SCAN's. The spectrum is of independent electrons on a finer mesh, with the empty bands raised by HSE06's shift. Tauc's line is fitted where α is 100,000 to 400,000 per cm. The index is at 1550 nm, from that spectrum alone. The index leaves out the defects' absorption, below the Tauc gap or under 0.25 eV in r²SCAN. A nearly gapless cell's index can be a fifth from the others'.", "check_against_measurements": {"summary": "Against measurements on chalcogenide films and glasses, this method's mean error, and its root-mean-square error in a change, were: density 3% low and 4% (32 cases, and 1 with no value); Young's modulus 14% low and 20% (32 cases); index 7% high and 11% (18 cases); dielectric constant κ 4% high and 24% (8 cases, and 2 with no value); Tauc gap 22% low and 29% (27 cases). Over amorphous materials of all sorts, they were 1% high and 2% for 50 bond lengths, and 1% high and 13% for 53 coordination numbers. Between like materials the Tauc gap did no better than predicting no change. There were too few cases to judge dielectric constant κ. No formation energy or thermal conductivity was compared.", "properties": {"density": {"bar": "met", "least_change_taken_as_resolved": "10%"}, "Young's modulus": {"bar": "missed, with an error in a change of 20%, against a bar of 13% and 44% for predicting no change", "least_change_taken_as_resolved": "22%"}, "refractive index": {"bar": "missed, with an error in a change of 11%, against a bar of 3.5% and 22% for predicting no change", "least_change_taken_as_resolved": "13%"}, "mean bond length": {"bar": "missed, with an error in a change of 2.7% among films, against a bar of 2% and 22% for predicting no change", "least_change_taken_as_resolved": "4%"}, "mean coordination number": {"bar": "missed, with an error in a change of 13% (15% among films), against a bar of 10% and 69% for predicting no change", "least_change_taken_as_resolved": "17%"}}, "failed": {"Tauc gap, between like materials": "an error in a change of 29%, against a bar of 9% and 24% for predicting no change"}}, "atoms_in_the_cell": {"Ga": 14, "Ge": 37, "Te": 49}, "density_g_per_cm3": 5.32, "youngs_modulus_gpa": 27.472, "mean_coordination": 3.22, "mean_bond_length_angstrom": 2.659, "formation_energy_ev_per_atom": -0.042, "bulk_modulus_gpa": 20.267, "shear_modulus_gpa": 10.781, "failures": [], "structure_from_the_learned_potential": {"cubic_cell_side_angstrom": 14.608, "positions_angstrom": {"Ga": [[6.121, 2.816, 9.327], [1.489, 10.356, 7.242], [11.848, 5.161, 1.933], [6.685, 12.46, 10.809], [13.883, 7.728, 8.512], [1.503, 9.96, 11.093], [0.594, 4.078, 4.003], [3.189, 12.277, 2.514], [11.41, 1.2, 0.738], [12.371, 10.297, 9.466], [7.707, 6.61, 6.06], [9.674, 7.644, 13.625], [13.039, 12.494, 2.596], [10.411, 12.461, 5.007]], "Ge": [[4.769, 13.778, 13.954], [13.833, 4.5, 8.503], [8.1, 5.089, 11.776], [9.156, 4.132, 13.877], [4.155, 1.765, 5.641], [0.59, 1.209, 6.557], [4.203, 9.607, 13.685], [5.092, 5.259, 0.015], [9.656, 5.545, 2.955], [14.161, 13.597, 6.295], [8.334, 3.892, 1.681], [4.304, 4.383, 5.898], [11.357, 6.683, 5.812], [1.342, 11.992, 5.453], [4.974, 9.022, 8.54], [8.643, 14.594, 13.265], [1.953, 4.566, 11.383], [5.87, 4.06, 2.337], [1.011, 6.102, 7.996], [0.516, 4.285, 14.45], [5.087, 1.777, 11.391], [4.432, 13.505, 8.148], [9.884, 10.191, 9.316], [9.786, 11.901, 13.596], [3.597, 7.252, 14.515], [2.918, 5.794, 9.471], [13.285, 2.639, 7.077], [2.895, 2.48, 12.371], [6.425, 12.216, 0.432], [12.376, 13.628, 8.121], [9.741, 9.735, 2.02], [8.058, 1.029, 4.896], [8.259, 7.733, 2.915], [0.042, 1.224, 10.085], [10.29, 12.049, 11.09], [0.775, 5.512, 2.002], [4.865, 4.764, 8.305]], "Te": [[1.986, 5.722, 5.604], [2.944, 14.391, 1.102], [8.609, 3.536, 9.767], [11.341, 5.583, 13.913], [13.427, 7.127, 2.489], [13.482, 9.801, 6.995], [5.747, 1.457, 3.48], [13.807, 8.647, 10.992], [2.734, 7.202, 2.352], [0.75, 11.136, 3.007], [5.493, 5.028, 11.987], [9.103, 1.349, 2.074], [6.38, 0.856, 7.538], [3.703, 13.043, 5.021], [14.028, 3.801, 11.017], [12.792, 4.023, 5.009], [10.091, 12.357, 7.63], [8.705, 14.175, 10.587], [9.256, 8.664, 5.993], [12.364, 14.34, 4.443], [13.175, 2.841, 1.636], [8.977, 7.499, 11.163], [12.855, 12.807, 10.604], [3.436, 8.832, 6.466], [1.459, 6.564, 13.056], [6.351, 1.456, 13.72], [11.632, 10.448, 3.748], [7.854, 12.9, 4.572], [11.237, 1.391, 8.029], [1.737, 10.634, 13.577], [5.749, 6.11, 4.346], [1.602, 1.65, 4.187], [10.457, 1.966, 12.95], [1.13, 0.602, 12.421], [3.076, 3.289, 0.257], [9.449, 4.681, 5.496], [7.442, 7.32, 0.34], [6.368, 11.436, 8.388], [4.926, 10.388, 1.681], [1.794, 11.853, 9.312], [3.556, 8.146, 10.701], [2.272, 1.707, 8.493], [7.292, 10.836, 12.899], [6.611, 6.737, 8.482], [11.737, 6.14, 8.532], [11.216, 9.645, 14.362], [8.904, 12.309, 1.61], [4.414, 13.792, 10.936], [12.541, 13.467, 0.23]]}}, "structure_relaxed_by_dft": {"cubic_cell_side_angstrom": 14.573, "positions_angstrom": {"Ga": [[6.071, 2.856, 9.237], [1.478, 10.186, 7.191], [11.785, 5.136, 1.911], [6.598, 12.435, 10.707], [13.74, 7.627, 8.58], [1.38, 9.908, 11.088], [0.544, 4.127, 4.068], [3.251, 12.253, 2.446], [11.301, 1.248, 0.739], [12.247, 10.221, 9.469], [7.643, 6.641, 6.009], [9.808, 7.719, 13.461], [13.111, 12.45, 2.603], [10.38, 12.471, 4.951]], "Ge": [[4.764, 13.685, 13.876], [13.803, 4.42, 8.461], [8.104, 5.109, 11.712], [9.079, 4.064, 13.81], [4.058, 2.052, 5.713], [0.643, 1.121, 6.581], [3.998, 9.725, 13.607], [5.165, 5.38, 0.024], [9.555, 5.452, 2.882], [14.189, 13.452, 6.332], [8.201, 3.803, 1.652], [4.174, 4.651, 5.816], [11.325, 6.531, 5.734], [1.384, 11.836, 5.393], [4.98, 9.12, 8.606], [8.602, 14.422, 13.277], [1.933, 4.582, 11.379], [5.745, 4.05, 2.409], [0.974, 6.092, 8.025], [0.585, 4.316, 14.466], [5.024, 1.786, 11.294], [4.279, 13.524, 8.08], [9.769, 10.079, 9.235], [10.252, 12.071, 13.766], [3.578, 7.329, 14.452], [2.903, 5.824, 9.47], [13.273, 2.533, 7.064], [2.889, 2.519, 12.404], [6.569, 12.111, 0.207], [12.385, 13.532, 8.157], [9.938, 9.533, 1.933], [8.031, 1.035, 5.274], [8.337, 7.724, 2.818], [0.038, 1.161, 10.154], [10.147, 11.81, 11.149], [0.758, 5.555, 2.056], [4.846, 4.884, 8.239]], "Te": [[1.786, 5.958, 5.568], [3.084, 14.45, 1.143], [8.563, 3.551, 9.667], [11.301, 5.524, 13.857], [13.321, 7.139, 2.508], [13.413, 9.664, 7.016], [5.814, 1.561, 3.74], [13.647, 8.552, 11.043], [2.649, 7.338, 2.325], [0.854, 11.039, 2.887], [5.509, 5.059, 11.944], [9.099, 1.345, 2.189], [6.401, 0.738, 7.67], [3.692, 12.996, 4.988], [13.984, 3.77, 10.988], [12.661, 3.791, 4.929], [10.153, 12.278, 7.559], [8.695, 14.056, 10.593], [9.304, 8.585, 5.985], [12.413, 14.262, 4.452], [13.197, 2.814, 1.558], [9.161, 7.471, 10.978], [12.762, 12.707, 10.637], [3.542, 8.768, 6.479], [1.41, 6.602, 13.037], [6.314, 1.386, 13.599], [11.681, 10.468, 3.75], [7.816, 12.958, 4.712], [11.224, 1.329, 8.084], [1.499, 10.738, 13.561], [5.69, 6.308, 4.269], [1.684, 1.733, 4.232], [10.414, 1.867, 12.888], [1.092, 0.646, 12.526], [3.178, 3.392, 0.325], [9.294, 4.625, 5.46], [7.562, 7.581, 0.193], [6.329, 11.488, 8.237], [4.946, 10.392, 1.572], [1.731, 11.736, 9.24], [3.479, 8.147, 10.73], [2.291, 1.65, 8.554], [7.198, 10.698, 12.592], [6.632, 6.842, 8.474], [11.649, 5.965, 8.47], [11.486, 9.611, 14.259], [8.891, 11.976, 1.621], [4.301, 13.766, 10.896], [12.56, 13.477, 0.23]]}}, "run_times": ["melt and quench on a learned NEP in LAMMPS, and an anneal on PET-MAD-S 1.6, 6 runs (100 atoms): 1,025 to 1,265 s each on 4 vCPUs (AMD EPYC).", "r²SCAN+rVV10 relaxation in VASP, 6 runs (100 atoms): 385 to 1,334 s each on 16 vCPUs (AMD EPYC).", "r²SCAN response to a field in VASP, 4 runs (100 atoms): 2,821 to 4,519 s each on 16 vCPUs (AMD EPYC, Intel Xeon).", "r²SCAN+rVV10 force constants in VASP, 3 runs (100 atoms): 419 to 1,071 s each on 16 vCPUs (AMD EPYC, Intel Xeon).", "r²SCAN+rVV10 elastic constants in VASP, 6 runs (100 atoms): 678 to 1,148 s each on 16 vCPUs (AMD EPYC, Intel Xeon).", "HSE06 levels in VASP, 4 runs (100 atoms): 185 to 253 s each on 16 vCPUs (AMD EPYC, Intel Xeon).", "r²SCAN optical spectrum in VASP, 4 runs (100 atoms): 449 to 793 s each on 16 vCPUs (AMD EPYC, Intel Xeon)."]}